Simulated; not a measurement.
{"fragment": "NH2NH", "formula": "H3N2", "covered_by": "PF3*, 3 in the cell, or 2.9 a nm²", "face": "Ir(111)", "about": "Part of a network of reactions for the thermal atomic layer deposition of Ir on itself. The slab was cut from the crystal at rev-vdW-DF2's lattice (a = 3.859 Å), and is 11.1 Å thick, with its lowest 67% of atoms held. In rev-vdW-DF2's tests of this slab with Cl, CO and an adatom, a finer k-mesh than the energies' moved an energy of adsorption by up to 0.02 eV (1.0%), a wider cell (where the site was the same) by 0.05 eV (2.3%), and more held layers by 0.06 eV (2.9%), where the percentages are of those energies' mean size.", "method": "Plane-wave PAW DFT in our DFT code. rev-vdW-DF2 made the structures and vibrations, from starts that learned potentials proposed, and r²SCAN+rVV10, optB88-vdW and RPBE are single points on those structures. optB88-vdW is close kin to rev-vdW-DF2, so their agreement shows little. RPBE has no dispersion, so it binds large fragments too weakly, to the slab and to each other. A star marks what is adsorbed. Energies are electronic, with no zero-point energy unless they say so. PET-MAD ran with D3 dispersion. The slab is Ir96, with its lowest 64 atoms held, in a cell of 1.03 nm² by 27.5 Å, with a dipole correction. Its k-mesh is 2×2 shifted for structures and 3×3 shifted for energies, which are extrapolated from a Gaussian smearing of 0.2 eV. Each energy had a search for lower electronic states. rev-vdW-DF2's also tested for a magnet, and the other methods have spin only where it found one. In a bond or a structure the slab's atoms are marked (s) and the layer's (l), and z is from the slab's highest atom under the layer alone. Atoms count as bonded within 1.22 times the sum of their covalent radii plus 0.1 Å, and hollows of different stacking aren't told apart. Wavenumbers are with the slab held still, so by the reduced mass the stretch of a bond to one of its atoms is too low, by up to about half where that atom is much the lighter. The layer is held still too, so the stretch of a heavy atom's bond to one of its light atoms can be several times too low. The layer's copies are spectators, and whatever the equation names is added to them. Every structure has that same count, which stay whole on the slab but are arranged anew, and its energy is taken against the layer alone, as its own search arranged it, which needn't be the lowest way. What is added can squeeze the spectators into the rest of a small cell, which can cost more than on a wide face at this coverage. Only a metal atom that is added, bare or in a complex, may bond to spectators, and not if one of its ligands is their like. Any other bond to one counts as another species, and so as another step. Whether such a layer would form, or last at a process's temperature, isn't tested here.", "the_layer_alone_in_rev-vdW-DF2": {"copies_by_their_bonds": {"P to 1 Ir": 3}}, "known_errors": ["Against 9 binding energies of H, O and small molecules on Ru, Rh and Ir, derived from measurements, the mean absolute error was 0.33 eV (29% of the mean size) in rev-vdW-DF2, 0.49 (43%) in r²SCAN+rVV10, 0.33 (29%) in optB88-vdW and 0.29 (25%) in RPBE. In rev-vdW-DF2, all of them were too strong. RPBE's error is mostly that of NH₃ and two alkanes, which it binds too weakly or not at all. In rev-vdW-DF2, 7 differences between them of over 0.2 eV (0.61 on average) were 25% off, and 100% had the right sign. So rev-vdW-DF2 missed our pass mark (0.2 eV and 25%, with differences under 50% off and 85% right in sign). Trends between faces are barely tested. No measured case had a halogen, a precursor or a large ligand, or was on Mo or a compound.", "That check is of clean faces. Among spectators only two values were checked, water's binding among O on Ru and CO's barrier to burning among O on Rh (with 0.44 of a layer, against the measured 0.5), and the mean absolute error was 0.18 eV (20% of the mean size) in rev-vdW-DF2, 0.33 (37%) in r²SCAN+rVV10, 0.18 (21%) in optB88-vdW and 0.27 (30%) in RPBE. These are too few for a pass.", "A lower arrangement may exist. A fragment that is no step's reactant has seldom had such a start.", "Of 161 random states and tops on covered faces, a search twice as long from another seed found one lower by over 0.1 eV for 29 (18%), by 1.12 eV at most, and only a higher one for 25. It found one for 1 of the 2 that had none.", "In 14 random cases with no spin in the narrower cells, VASP's r²SCAN+rVV10 gave the saddles' heights over their two ends within 0.008 eV of this program's on average (1.0% of their mean size), and 0.04 eV at worst."], "search": "The learned potential PET-MAD relaxed 72 starts, and then 32 changes to the lowest. Some were set aside, as it bonded to a spectator (1 start). Another learned potential relaxed the lowest again. DFT relaxed 5 of the proposed structures.", "reaction": "2 NH3(g) → NH2NH* + 1.5 H2(g)", "its_energy_eV": {"covered": {"rev-vdW-DF2": 0.37, "r²SCAN+rVV10": 0.34, "optB88-vdW": 0.4, "RPBE": 1.51, "range": "1.17 eV, 179% of their mean size (0.06 eV without RPBE)", "signs": "agree"}, "clean": {"rev-vdW-DF2": 0.34, "r²SCAN+rVV10": 0.27, "optB88-vdW": 0.41, "RPBE": 1.41}}, "rise_from_the_clean_face_eV": {"rev-vdW-DF2": 0.02, "r²SCAN+rVV10": 0.07, "optB88-vdW": -0.01, "RPBE": 0.1, "range": "0.11 eV, of values near zero (0.08 eV without RPBE)", "signs": "too near zero to tell"}, "in_rev-vdW-DF2": {"bonded": "N to 2 Ir; N to 1 Ir", "bonded_on_the_clean_face": "N to 2 Ir; N to 1 Ir", "bonds_to_the_slab_Å": {"N1–Ir(s)": [2.1, 2.12], "N3–Ir(s)": [2.15]}, "own_bonds_Å": {"N1–H2": 1.03, "N1–N3": 1.45, "N3–H4": 1.03, "N3–H5": 1.03}, "bader_charge_e": -0.08, "bader_charges_e": {"N1": -0.64, "H2": 0.4, "N3": -0.65, "H4": 0.4, "H5": 0.41}, "work_function_eV": {"the_layer_alone": 5.55, "with_it": 4.84}, "wavenumbers_cm-1": "218 257 368 410 521 696 762 895 1070 1199 1290 1548 3268 3323 3363", "to_the_nearest_spectators_Å": ["H2–F(l) 2.35", "H5–F(l) 2.38", "H4–F(l) 2.97"], "structure_Å": "N1 0.00 0.00 1.43; H2 -0.55 -0.31 2.25; N3 1.23 0.68 1.81; H4 1.03 1.54 2.34; H5 1.85 0.05 2.33; Ir(s) 0.41 -1.31 -0.18; Ir(s) -0.90 1.03 -0.16; Ir(s) 1.88 1.07 -0.20; F(l) -2.78 -0.03 2.92; F(l) 1.73 -2.26 2.92; F(l) 1.53 4.41 2.93"}, "run_times": ["a search for a fragment's layers with the learned potential PET-MAD (128 atoms): 2,328 s on 16 vCPUs (AMD EPYC).", "anneals by molecular dynamics, and relaxations with a learned potential, and not DFT (108 atoms): 124 s on one shared H100.", "relaxations with a learned potential, and not DFT, 2 runs (108 to 113 atoms): 2 s each on one shared H100.", "rev-vdW-DF2 relaxation of a slab in our DFT code, 10 runs (108 to 113 atoms): 72 to 296 s each on 16 vCPUs (AMD EPYC, Intel Xeon).", "rev-vdW-DF2 single point on a slab in our DFT code, with a search for lower electronic states, 3 runs (108 to 113 atoms): 36 to 620 s each on 16 vCPUs (AMD EPYC).", "a search for a fragment's poses with the learned potential PET-MAD (101 atoms): 131 s on 16 vCPUs (AMD EPYC).", "a search for a fragment's poses among spectators with the learned potential PET-MAD (113 atoms): 753 s on 16 vCPUs (Intel Xeon).", "r²SCAN+rVV10 single point on a slab in our DFT code, with a search for lower electronic states, 2 runs (108 to 113 atoms): 253 to 636 s each on 16 vCPUs (AMD EPYC, Intel Xeon).", "optB88-vdW single point on a slab in our DFT code, with a search for lower electronic states, 2 runs (108 to 113 atoms): 64 to 96 s each on 16 vCPUs (AMD EPYC, Intel Xeon).", "RPBE single point on a slab in our DFT code, with a search for lower electronic states, 2 runs (108 to 113 atoms): 66 to 71 s each on 16 vCPUs (AMD EPYC, Intel Xeon).", "rev-vdW-DF2 force constants of an adsorbate by finite differences in our DFT code (113 atoms): 2,368 s on 16 vCPUs (Intel Xeon)."]}